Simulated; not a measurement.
{"formula": "Ba3Zr2Se7", "space_group": "I4/mmm", "property": "band gap under pressure", "method": {"name": "r²SCAN+rVV10, from cells of slightly less and more volume with the shape and atoms relaxed, at 0 K", "program": "dft", "known_error": "In our tests of r²SCAN on nine mostly stiff crystals without moments, the gap's dE/d ln V was on average 1.0 eV from the measured one and its dE/dP 7 meV per GPa, though a soft crystal's error per GPa can be many times that."}, "caution": "The crystal's structure or ground state is in some doubt; see the notes after the results.", "values": {"gap_slope_with_pressure_meV_per_GPa": -31.1, "gap_slope_with_log_volume_eV": 1.76, "least_direct_gap_slope_with_log_volume_eV": 2.21, "hydrostatic_bulk_modulus_GPa": 56.5}, "structure": {"cell": {"a": 5.209, "c": 26.641}, "sites": [["Ba", "2a", 0, 0, 0], ["Ba", "4e", 0, 0, 0.18], ["Zr", "4e", 0, 0, 0.3987], ["Se", "2b", 0, 0, 0.5], ["Se", "4e", 0, 0, 0.3], ["Se", "8g", 0, 0.5, 0.096]], "relaxed_in": "r²SCAN+rVV10", "starting_structure": "a calculated one from the Alexandria database"}, "ground_state": {"method": "r²SCAN+rVV10", "program": "dft", "energy_above_hull_meV_per_atom": 55, "band_gap_eV": 0.4, "magnetic_order": "none"}, "notes_on_the_results": {"notes": ["With 2% less and more volume (steps of 0.02 in ln V), and the shape and atoms relaxed, the pressure changes by +1.18 and −1.08 GPa, which is a bulk modulus of 56.5 GPa. Each 1% of volume changes a by 0.32% and c by 0.36%.", "The r²SCAN+rVV10 gap changes by −37 meV when squeezed and by +34 meV when stretched, so dE/d ln V is 1.76 eV and dE/dP is −31.1 meV per GPa.", "The least direct gap changes by −46 meV when squeezed and by +42 meV when stretched, so its dE/d ln V is 2.21 eV and its dE/dP is −39.0 meV per GPa.", "The remaining notes are on the crystal's structure and ground state.", "In r²SCAN+rVV10, a gap as narrow as this crystal's is often half the real one, or less."]}, "run_times": {"this_property": ["r²SCAN+rVV10 relaxation in a fixed cell, 5 runs (12 atoms, 100 k-points): from 11 s (2 steps) to 18 s (4 steps) on 16 vCPUs (AMD EPYC), summing to 66 s.", "r²SCAN+rVV10 single point with band energies, 3 runs (12 atoms, 72 k-points, bands at 21 k-points): 17 to 18 s each on 4 vCPUs (AMD EPYC), summing to 53 s.", "Together these used 21 vCPU-minutes."]}}